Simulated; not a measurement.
{"formula": "TlSe", "space_group": "I4/mcm", "property": "an insulator's quasiparticle gap, with spin–orbit coupling", "method": {"name": "G₀W₀ with spin–orbit coupling, starting from the crystal as relaxed in r²SCAN+rVV10", "program": "dft", "run_in": "G₀W₀ with spin–orbit coupling", "as_run": ["G₀W₀ from r²SCAN, by the DFT code, on the structure that r²SCAN+rVV10 relaxed in the DFT code, with the screening's full dependence on frequency and without phonons. Each band edge is then moved as spin–orbit coupling moves it in r²SCAN."], "by_quantity": ["band gap, least direct gap: G₀W₀ from r²SCAN, plus r²SCAN's shift by spin–orbit coupling"], "in_general": "One step of many-body perturbation theory corrects the band edges, usually r²SCAN's. With elements beyond Ni, each then moves as spin–orbit coupling moves it in r²SCAN. Excitons and phonons are left out. On 23 heavy-atom crystals it missed measured gaps by 0.2 eV on average and 0.9 at worst, mostly too wide. Beyond those, CsF's was 0.8 too narrow. Copper's filled d levels make gaps about 1 eV too narrow, probably partly because our basis is incomplete. The DFT code calculates the quasiparticle levels, and r²SCAN's with and without the coupling. Our own scripts extrapolate the first in plane waves and k-points, interpolate them onto the crystal's denser bands, and add the coupling's effect.", "caveats": ["No parameter was fitted to measurement, but r²SCAN is G₀W₀'s usual start here because it came nearest to measured gaps in tests, which may have included this crystal."]}, "notes": ["G₀W₀ from r²SCAN, by the DFT code, on the structure that r²SCAN+rVV10 relaxed in the DFT code, with the screening's full dependence on frequency and without phonons. Each band edge is then moved as spin–orbit coupling moves it in r²SCAN."], "caution": "Some of these results are doubtful; see the notes after them.", "structure": {"cell": {"a": 8.023, "c": 7.027}, "sites": [["Tl", "4a", 0, 0, 0.25], ["Tl", "4b", 0, 0.5, 0.25], ["Se", "8h", 0.1802, 0.6802, 0]], "relaxed_in": "r²SCAN+rVV10", "starting_structure": "a measured one from the Crystallography Open Database"}, "values": {"band_gap_by_G₀W₀_plus_r²SCAN's_shift_by_spin–orbit_coupling_in_eV": 0.68, "least_direct_gap_by_G₀W₀_plus_r²SCAN's_shift_by_spin–orbit_coupling_in_eV": 1.2, "excess_of_the_least_direct_gap_over_the_band_gap_by_G₀W₀_plus_r²SCAN's_shift_by_spin–orbit_coupling_in_eV": 0.52}, "notes_on_the_results": {"notes": ["Band gap in G₀W₀, with spin–orbit coupling: 0.68 eV, indirect, from the zone-boundary point k = (1, 0, 0) to a point near k = (0.5, 0.5, 0.26). The least direct gap is 1.20 eV, at the zone-boundary point k = (1, 0, 0). Here k is in the reciprocal axes of the conventional cell. Without the coupling the band gap is 0.71 eV. The steps and the error that follow are of that gap.", "In r²SCAN without rVV10, G₀W₀'s two edge states lie 0.16 eV apart. With bare exact exchange in place of r²SCAN's exchange and correlation they would lie 4.5 eV apart, so screening takes back 3.8 eV. The quasiparticles' weights Z are 0.76 at the top and 0.78 at the bottom.", "Convergence: 64 k-points, with the screening and the empty bands cut off at 100 eV, give an unconverged 0.63 eV. Extrapolating the mesh, from 32 and 64 points, changes that by −0.02 eV. Extrapolating the basis, by runs with harder PAW files and cutoffs of up to 260 eV on a coarser mesh, and by a remainder that is fitted to higher cutoffs in small cells, changes it by +0.10 eV. An edge lies between the mesh's points, where the correction is interpolated. The numerical error is about ±0.07 eV, mostly from the basis.", "So narrow a gap in r²SCAN screens too strongly, and one step of GW from it is unreliable."], "on_the_method": {"caveats": ["So narrow a gap in r²SCAN screens too strongly, and one step of GW from it is unreliable.", "An edge lies between the mesh's points, where the correction is interpolated. The numerical error is about ±0.07 eV, mostly from the basis."], "uncertainty_of_the_calculation": {"band gap": "0.07 eV"}}}, "run_times": {"this_calculation": ["G₀W₀@r²SCAN quasiparticle energies with their ground state, 4 runs (8 atoms): from 40 s (4 k-points, 571 bands, 100 eV screening cutoff) to 3.6 min (32 k-points, 571 bands, 100 eV screening cutoff) on 4 vCPUs (AMD EPYC), summing to 8.9 min.", "G₀W₀@r²SCAN quasiparticle energies with their ground state, 2 runs (8 atoms): 4.5 min (4 k-points, 2,227 bands, 260 eV screening cutoff) and 6.4 min (4×4×4 k-mesh, 571 bands, 100 eV screening cutoff) on 16 vCPUs (AMD EPYC).", "r²SCAN single point, 2 runs (8 atoms): 3 s (45 k-points) and 8 s (192 k-points) on 4 vCPUs (AMD EPYC).", "r²SCAN single point with band energies, 6 runs (8 atoms, 5×5×5 k-mesh): from 5 s (bands at 2 k-points) to 12 s (bands at 60 k-points) on 4 vCPUs (AMD EPYC), summing to 43 s.", "r²SCAN+SOC single point with band energies (8 atoms, 4×4×4 k-mesh, with a search for the band edges over many further k-points): 2.0 min on 16 vCPUs (AMD EPYC).", "r²SCAN+rVV10 single point with band energies (8 atoms, 5×5×5 k-mesh, bands at 2 k-points): 8 s on 4 vCPUs (AMD EPYC).", "Together these used 4.1 vCPU-hours."]}}